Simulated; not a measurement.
{"formula": "Na3AsS3", "space_group": "P2_13", "property": "point defect", "of": {"defect": "As on Na's site", "site": ["Na", "4a", 0.3115, 0.3115, 0.3115]}, "method": {"name": "HSE06 supercell at one k-point, with the atoms held where r²SCAN left them after a search in PBEsol, and corrected for its size", "program": "VASP 6.6.1, with our DFT code for the band gap and the permittivities, and pydefect 0.10.1 for the correction"}, "notes": ["Charges from +4 to 0 were calculated, in a supercell of 56 atoms whose images lie 12.1 Å apart. There, at one mean-value k-point, away from Γ, VASP relaxed 21 defect structures with PBEsol, and then, with r²SCAN, the best at each charge that the defect held. A relaxation stops, often at its first step in the second functional, once it is predicted to gain under 4 meV more in the first or 8 meV in the second, and that gain is counted. One that runs out of steps may have up to 50 meV left. The size correction (after Kumagai and Oba) uses a static permittivity of 9.9. Of three sites it is on the one that is lowest at a charge of +4, by 0.12 and 0.13 eV in PBEsol. Its other charges were started only there, and on another site its levels may differ.", "Only the nearest neighbours are listed, so longer bonds may be left out.", "The remaining notes are on the crystal's structure and ground state.", "The gap in r²SCAN is typically 20 to 30% too narrow, by our tests."], "caution": "Some of these results are doubtful; see the notes after them.", "structure": {"cell": {"a": 8.533}, "sites": [["Na", "4a", 0.0814, 0.0814, 0.0814], ["Na", "4a", 0.3115, 0.3115, 0.3115], ["Na", "4a", 0.8183, 0.8183, 0.8183], ["As", "4a", 0.5278, 0.5278, 0.5278], ["S", "12b", 0.0016, 0.2245, 0.3948]], "relaxed_in": "r²SCAN", "starting_structure": "a measured one from the Crystallography Open Database"}, "values": {"host_band_gap_eV": 3.43, "stable_charges": [2, 0], "further_charges_may_be_stable": true, "transition_levels": [{"charges": "+2/0", "above_valence_band_eV": 1.5, "below_conduction_band_eV": 1.93}]}, "ground_state": {"method": "r²SCAN", "program": "our DFT code", "energy_above_hull_meV_per_atom": 0, "magnetic_order": "none"}, "notes_on_the_results": {"notes": ["VASP then ran HSE06 on four of the defect's structures and on the perfect cell, with the atoms held. Those are the states that were stable in r²SCAN or might become so, and the hybrid hasn't tested any other charge. The valence-band top is the perfect cell's highest level, moved by r²SCAN's step from its k-point to the true top, and the gap of 3.4 eV is HSE06's by our DFT code.", "As the Fermi level rises through the gap, the defect's charge goes from +2 to 0. (+2/0) lies 1.50 eV above the valence-band top and 1.93 eV below the conduction-band bottom. It takes more than one electron at once, but there the charge +1 lies 0.04 eV higher, so near that a negative U isn't shown. No negative state was found to be stable in the gap.", "Counting from the valence-band top, the study from r²SCAN's energies, in the same gap, has (+2/0) at 1.45 eV.", "At a charge of +2, it has 3 S at 2.33 to 2.39 Å and 4 Na at 3.41 to 3.51 Å, where Na had 6 S at 2.84 to 3.00 Å, 1 As at 3.20 Å and 4 Na at 3.35 to 3.40 Å (of which 1 As is now 3.57 Å away and 3 S are now 3.25 to 3.34 Å away), and lies 0.4 Å off the site. At a charge of 0, it has 3 S at 2.30 to 2.63 Å and 3 Na at 3.03 to 3.47 Å, where Na had 6 S at 2.84 to 3.00 Å, 1 As at 3.20 Å and 4 Na at 3.35 to 3.40 Å (of which 1 Na is now 4.23 Å away, 1 As is now 3.73 Å away and 3 S are now 3.71 to 3.90 Å away), and lies 1.2 Å off the site.", "No run was made at a negative charge, since the search stops where PBEsol shows no level of the defect's own for more electrons, so such a state isn't ruled out.", "HSE06 often makes so wide a gap too narrow, by a few tenths of an eV or, in the widest, by over 2 eV, so levels may lie further from one edge or both than is given, and one just inside the true gap may be missed.", "The remaining notes are on the crystal's structure and ground state.", "Learned potentials relaxed some other structures of this formula and put them higher, and DFT didn't calculate them, so one may still be lower."], "on_the_method": {"known_error": "This sort of defect wasn't checked systematically, but donors' levels deeper than 0.1 eV were 0.3 eV from measured ones on average, and anion vacancies' 0.5 eV."}}, "run_times": {"this_property": ["Our DFT code, r²SCAN single point (28 atoms, 3×3×3 k-mesh): 9 s on 4 vCPUs (Intel Xeon 6975P-C).", "Our DFT code, HSE06 single point with band energies (28 atoms, 3×3×3 k-mesh, bands at 2 k-points): 3.1 min on 16 vCPUs (Intel Xeon).", "Our DFT code, r²SCAN single point with band energies (28 atoms, 32 k-points, bands at 4 k-points): 14 s on 4 vCPUs (AMD EPYC).", "Our DFT code, r²SCAN DFPT Γ-point phonons, permittivity and Born charges with their ground state (28 atoms, 32 k-points, further k-points of its own for the field's response): 88 s on 16 vCPUs (AMD EPYC).", "pydefect, finite-size charge corrections, 22 runs: 2 to 5 s each on 4 vCPUs, summing to 75 s.", "Its runs, timed or not, include those on the perfect crystal, and the semilocal search for the defect's structures."]}}